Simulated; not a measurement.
{"series": "Ions by the loss of Cl from SClₙ, in the gas", "what_changes": "the number of Cl ligands, n", "about": "These values are gathered from the members' own records, and the series may have further members that aren't given here. A pair of members is compared in the methods that have both. The methods disagree on it if two put it in opposite orders, each by more than any stated margin, and it's otherwise too close to tell if one is within that margin. Signs are counted likewise. A percentage is null where the mean size is within the margin. Agreement between methods doesn't show that they're right.", "quantities": [{"quantity": "the threshold at 0 K of dissociative attachment, with the electron on what is lost, in eV", "methods_and_checks": ["A threshold is the least energy that an electron has to bring for the parts at rest, with no barrier or resonance calculated, and a negative one means that the step gives out energy. Single points in PySCF, in a triple-zeta basis with diffuse functions (quadruple zeta for CCSD(T)), on ωB97X-D3(BJ) structures, with a shared spin–orbit shift and, unless the value is vertical, zero-point energy. A member may never have been made. Each ion has the lowest form that any start reached. Other isomers weren't searched for, and may lie lower. Thresholds of attachment aren't checked against measurements."], "members": [{"member": "e⁻ + SCl → S + Cl⁻", "ωB97M-V": -0.57, "PBE0-D3(BJ)": -0.48, "r²SCAN-D4": -0.49, "B2GP-PLYP-D3(BJ)": -0.72, "CCSD(T)": -0.72}, {"member": "e⁻ + SCl2 → SCl + Cl⁻", "ωB97M-V": -0.96, "PBE0-D3(BJ)": -0.92, "r²SCAN-D4": -0.98, "B2GP-PLYP-D3(BJ)": -1.04, "CCSD(T)": -1.01}, {"member": "e⁻ + SCl3 → SCl2 + Cl⁻", "ωB97M-V": -2.93, "PBE0-D3(BJ)": -2.56, "r²SCAN-D4": -2.4, "B2GP-PLYP-D3(BJ)": -2.81, "CCSD(T)": -2.92}], "agreement": {"margin": 0.05, "all methods": {"on_each_member's_sign": {"agree": 3, "disagree": 0}, "on_each_pair's_order": {"agree": 3, "disagree": 0}}, "PBE0-D3(BJ) against ωB97M-V": {"on_each_member's_sign": {"agree": 3, "disagree": 0}, "on_each_pair's_order": {"agree": 3, "disagree": 0}, "mean_difference": 0.167, "mean_absolute_difference_as_percent_of_the_mean_size": 11.2, "mean_absolute_difference_in_changes_between_members_as_percent_of_their_mean_size": 14.0}, "r²SCAN-D4 against ωB97M-V": {"on_each_member's_sign": {"agree": 3, "disagree": 0}, "on_each_pair's_order": {"agree": 3, "disagree": 0}, "mean_difference": 0.197, "mean_absolute_difference_as_percent_of_the_mean_size": 14.1, "mean_absolute_difference_in_changes_between_members_as_percent_of_their_mean_size": 23.3}, "B2GP-PLYP-D3(BJ) against ωB97M-V": {"on_each_member's_sign": {"agree": 3, "disagree": 0}, "on_each_pair's_order": {"agree": 3, "disagree": 0}, "mean_difference": -0.0367, "mean_absolute_difference_as_percent_of_the_mean_size": 7.8, "mean_absolute_difference_in_changes_between_members_as_percent_of_their_mean_size": 11.4}, "CCSD(T) against ωB97M-V": {"on_each_member's_sign": {"agree": 3, "disagree": 0}, "on_each_pair's_order": {"agree": 3, "disagree": 0}, "mean_difference": -0.0633, "mean_absolute_difference_as_percent_of_the_mean_size": 4.7, "mean_absolute_difference_in_changes_between_members_as_percent_of_their_mean_size": 6.8}}}, {"quantity": "the threshold at 0 K of dissociative ionisation, in eV", "methods_and_checks": ["A threshold is the least energy that an electron has to bring for the parts at rest, with no barrier or resonance calculated, and a negative one means that the step gives out energy. Single points in PySCF, in a triple-zeta basis with diffuse functions (quadruple zeta for CCSD(T)), on ωB97X-D3(BJ) structures, with a shared spin–orbit shift and, unless the value is vertical, zero-point energy. A member may never have been made. Each ion has the lowest form that any start reached. Other isomers weren't searched for, and may lie lower. The check that follows covers only the members that are marked as within it. On 16 measured thresholds of dissociative ionisation (of halomethanes, three hydrides and three carbonyls), ωB97M-V is off by a mean of 0.25 eV (2.1%), which passes the limit of 3% that was set beforehand, as do its trends."], "members": [{"member": "e⁻ + SCl → S⁺ + Cl + 2 e⁻", "ωB97M-V": 13.39, "PBE0-D3(BJ)": 13.44, "r²SCAN-D4": 13.45, "B2GP-PLYP-D3(BJ)": 13.05, "CCSD(T)": 13.05}, {"member": "e⁻ + SCl2 → SCl⁺ + Cl + 2 e⁻", "ωB97M-V": 12.21, "PBE0-D3(BJ)": 12.13, "r²SCAN-D4": 12.04, "B2GP-PLYP-D3(BJ)": 11.98, "CCSD(T)": 12.11}, {"member": "e⁻ + SCl3 → SCl2⁺ + Cl + 2 e⁻", "ωB97M-V": 10.09, "PBE0-D3(BJ)": 10.26, "r²SCAN-D4": 10.36, "B2GP-PLYP-D3(BJ)": 10.08, "CCSD(T)": 10.1}], "agreement": {"margin": 0.05, "all methods": {"on_each_member's_sign": {"agree": 3, "disagree": 0}, "on_each_pair's_order": {"agree": 3, "disagree": 0}}, "PBE0-D3(BJ) against ωB97M-V": {"on_each_member's_sign": {"agree": 3, "disagree": 0}, "on_each_pair's_order": {"agree": 3, "disagree": 0}, "mean_difference": 0.0467, "mean_absolute_difference_as_percent_of_the_mean_size": 0.8, "mean_absolute_difference_in_changes_between_members_as_percent_of_their_mean_size": 7.6}, "r²SCAN-D4 against ωB97M-V": {"on_each_member's_sign": {"agree": 3, "disagree": 0}, "on_each_pair's_order": {"agree": 3, "disagree": 0}, "mean_difference": 0.0533, "mean_absolute_difference_as_percent_of_the_mean_size": 1.4, "mean_absolute_difference_in_changes_between_members_as_percent_of_their_mean_size": 13.3}, "B2GP-PLYP-D3(BJ) against ωB97M-V": {"on_each_member's_sign": {"agree": 3, "disagree": 0}, "on_each_pair's_order": {"agree": 3, "disagree": 0}, "mean_difference": -0.193, "mean_absolute_difference_as_percent_of_the_mean_size": 1.6, "mean_absolute_difference_in_changes_between_members_as_percent_of_their_mean_size": 10.0}, "CCSD(T) against ωB97M-V": {"on_each_member's_sign": {"agree": 3, "disagree": 0}, "on_each_pair's_order": {"agree": 3, "disagree": 0}, "mean_difference": -0.143, "mean_absolute_difference_as_percent_of_the_mean_size": 1.3, "mean_absolute_difference_in_changes_between_members_as_percent_of_their_mean_size": 10.6}}}, {"quantity": "the threshold at 0 K of dissociative attachment, with the electron on what remains, in eV", "methods_and_checks": ["A threshold is the least energy that an electron has to bring for the parts at rest, with no barrier or resonance calculated, and a negative one means that the step gives out energy. Single points in PySCF, in a triple-zeta basis with diffuse functions (quadruple zeta for CCSD(T)), on ωB97X-D3(BJ) structures, with a shared spin–orbit shift and, unless the value is vertical, zero-point energy. A member may never have been made. Each ion has the lowest form that any start reached. Other isomers weren't searched for, and may lie lower. Thresholds of attachment aren't checked against measurements."], "members": [{"member": "e⁻ + SCl → S⁻ + Cl", "ωB97M-V": 0.88, "PBE0-D3(BJ)": 0.97, "r²SCAN-D4": 0.95, "B2GP-PLYP-D3(BJ)": 0.79, "CCSD(T)": 0.77}, {"member": "e⁻ + SCl2 → SCl⁻ + Cl", "ωB97M-V": 0.15, "PBE0-D3(BJ)": 0.25, "r²SCAN-D4": 0.25, "B2GP-PLYP-D3(BJ)": 0.05, "CCSD(T)": 0.03}, {"member": "e⁻ + SCl3 → SCl2⁻ + Cl", "ωB97M-V": -1.29, "PBE0-D3(BJ)": -1.15, "r²SCAN-D4": -1.1, "B2GP-PLYP-D3(BJ)": -1.4, "CCSD(T)": -1.4}], "agreement": {"margin": 0.05, "all methods": {"on_each_member's_sign": {"agree": 2, "disagree": 0, "too_close_to_tell": 1}, "on_each_pair's_order": {"agree": 3, "disagree": 0}}, "PBE0-D3(BJ) against ωB97M-V": {"on_each_member's_sign": {"agree": 3, "disagree": 0}, "on_each_pair's_order": {"agree": 3, "disagree": 0}, "mean_difference": 0.11, "mean_absolute_difference_as_percent_of_the_mean_size": 14.2, "mean_absolute_difference_in_changes_between_members_as_percent_of_their_mean_size": 2.3}, "r²SCAN-D4 against ωB97M-V": {"on_each_member's_sign": {"agree": 3, "disagree": 0}, "on_each_pair's_order": {"agree": 3, "disagree": 0}, "mean_difference": 0.12, "mean_absolute_difference_as_percent_of_the_mean_size": 15.5, "mean_absolute_difference_in_changes_between_members_as_percent_of_their_mean_size": 5.5}, "B2GP-PLYP-D3(BJ) against ωB97M-V": {"on_each_member's_sign": {"agree": 2, "disagree": 0, "too_close_to_tell": 1}, "on_each_pair's_order": {"agree": 3, "disagree": 0}, "mean_difference": -0.1, "mean_absolute_difference_as_percent_of_the_mean_size": 12.9, "mean_absolute_difference_in_changes_between_members_as_percent_of_their_mean_size": 0.9}, "CCSD(T) against ωB97M-V": {"on_each_member's_sign": {"agree": 2, "disagree": 0, "too_close_to_tell": 1}, "on_each_pair's_order": {"agree": 3, "disagree": 0}, "mean_difference": -0.113, "mean_absolute_difference_as_percent_of_the_mean_size": 14.7, "mean_absolute_difference_in_changes_between_members_as_percent_of_their_mean_size": 0.5}}}]}